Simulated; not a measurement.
{"formula": "La12ZnSi5", "space_group": "Immm", "property": "optical response and colour of a metal", "method": {"name": "r²SCAN", "program": "dft", "known_error": "In our tests on 21 metals, its reflectance near 633 nm missed the measured one by 4 percentage points in the median, but by 19 to 28 in copper, TiN and AuAl₂, and in an earlier test by 38 in VN."}, "notes": ["The spectrum is that of independent particles, without local fields or spin–orbit coupling. The free electrons' damping isn't calculated, but taken as 0.1 eV. The transitions between bands are smeared by 0.1 eV, and their lifetimes, which would smooth peaks and dips, are left out.", "A reflectance is a flat surface's at normal incidence, and the colour is that of its mirror reflection in daylight. They and ε are means over polarisations. The film is free-standing and has that mean ε, and the sunlight is AM1.5G. The sphere is far smaller than the wavelength, and a value for a range is a mean over photon energy.", "r²SCAN misplaces the f levels of La, so the transitions from or to them are unreliable.", "The lowest plasmon is taken as the first energy at which ε₁ rises through zero with an ε₂ under 2, or under 5 if that zero is sharp. The strongest peak of energy loss can lie far higher. Over 8 eV ε₁ often grazes zero, so the plasmon can be many eV wide, and another zero could have counted. Its energy hasn't been tested against measurement."], "structure": {"cell": {"a": 9.976, "b": 10.344, "c": 10.513}, "sites": [["La", "8l", 0, 0.1992, 0.2548], ["La", "8m", 0.2879, 0, 0.1758], ["La", "8n", 0.2383, 0.3256, 0], ["Zn", "2a", 0, 0, 0], ["Si", "2c", 0.5, 0.5, 0], ["Si", "4h", 0, 0.3793, 0.5], ["Si", "4j", 0.5, 0, 0.3872]], "relaxed_in": "r²SCAN", "starting_structure": "a calculated one from the Alexandria database"}, "values": {"unscreened_plasma_energy_of_free_electrons_eV": 1.69, "least_unscreened_plasma_energy_over_polarisations_eV": 1.44, "polarisation_of_plasmon_and_onset": "along b", "lowest_plasmon_eV": 12.25, "interband_onset_eV": null, "reflectance_percent": {"450 nm": 52, "550 nm": 58, "633 nm": 58, "650 nm": 58}, "permittivity_at_633_nm": {"ε1": -2.9, "ε2": 22}, "interband_ε2": {"0.5 eV": 73, "0.75 eV": 53, "1 eV": 36, "1.25 eV": 34, "1.5 eV": 26, "2 eV": 21, "3 eV": 12, "5 eV": 6.2}, "plasmonic_quality_−ε1/ε2_at_633_nm": 0.13, "colour_CIELAB": {"L*": 80, "a*": -2, "b*": 5, "C*": 5}, "sunlight_absorbed_by_an_opaque_piece_percent": 41, "daylight_through_a_10_nm_film_percent": 23, "width_of_hyperbolic_range_eV": 0.0, "absorption_of_a_small_sphere_in_water_um2_per_um3": {"400 to 700 nm": 18, "700 to 1350 nm": 4.9}, "mean_interband_ε2_from_800_to_2500_nm": 42}, "ground_state": {"method": "r²SCAN", "program": "dft", "energy_above_hull_meV_per_atom": 50, "magnetic_order": "none"}, "notes_on_the_results": {"notes": ["The free electrons' plasma energy is 1.69 eV (1.4 along a, 1.8 along b and 1.8 along c). The plasmon is given for light polarised along b, where the crystal conducts best. That polarisation's ε₁ first rises through zero at 0.28 eV, but with an ε₂ of 90 that is too damped to count as a plasmon. The lowest zero that is sharp, or has little loss, is the plasmon at 12.25 eV.", "For light polarised along b, the ε₂ of the transitions between bands is already over 1 at 0.3 eV, the lowest energy that is looked at, so no onset is given. A clear window, in which it stays under 1 just above the plasmon, is looked for only where the plasmon lies under 5 eV.", "At 633 nm, depending on the polarisation, it reflects 60% along a, 57% along b and 57% along c, a contrast of 3 points.", "The absorption of a small sphere of it in water has no strong, clear peak between 0.5 and 5 eV, but rises to 83 μm² per μm³ by 5 eV. The sphere's plasmon needs ε₁ near −3.5 and a small ε₂.", "From 0.51 eV to 1.75 eV, ε₁ is negative for one polarisation and positive for another. But to count as hyperbolic it has to be larger in size than ε₂ in both, and no such range is 0.05 eV wide. Within that stretch it comes nearest at 0.70 eV, where ε is 11 + 53i along a, 9.5 + 61i along b and −13 + 63i along c."]}, "run_times": {"this_property": ["r²SCAN single point with independent-particle optics (18 atoms, 108 k-points, 373 bands, k·p interpolation between the k-points): 1.8 min on 16 vCPUs (AMD EPYC)."]}}